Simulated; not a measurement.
{"formula": "Rb6PuO6", "space_group": "R-3", "property": "effective masses", "method": {"name": "r²SCAN without spin–orbit coupling or phonons, as the bare bands' conductivity masses, averaged over each edge's carriers at 300 K", "program": "The DFT code and BoltzTraP2 26.3.1"}, "notes": ["A carrier's mass is the harmonic mean over directions.", "The distance to the next band is the least at one k-point, among the states within 0.1 eV of the edge.", "A density-of-states mass is that of one band with both spins which would hold as many carriers.", "The moments are held in their order, which a real crystal may have lost at 300 K. Another order, even of nearly the same energy, can halve or double a heavy mass.", "Values are capped at 50 mₑ. A heavier mass is only rough, and the interpolation's noise can make it far too light.", "In reality an actinide's 5f bands are much changed by spin–orbit coupling and by correlation, which are left out, so the figures for any edge that is made of them are only a rough guide.", "Coordinates of k are in the reciprocal axes of the conventional cell.", "The remaining notes are on the crystal's structure and ground state.", "A partly filled 5f shell has several states in r²SCAN, and a calculation can end in one that is up to 0.1 eV per atom above the lowest, with another gap and another ranking of the magnetic orders.", "r²SCAN puts the filled 5f levels of plutonium too high and the empty ones too low, so the real gap may be much wider than r²SCAN's, as it was by 1.5 to 2 eV in our tests of three dioxides.", "The ground state's two gaps alone don't show whether spin–orbit coupling has inverted the bands.", "With spin–orbit coupling a gap in r²SCAN is usually too narrow, unless the bands are inverted, so it needn't be nearer the real one than the gap without.", "r²SCAN can choose the wrong magnetic order, or give one to a crystal that really has none."], "caution": "Some of these results are doubtful; see the notes after them.", "values": {"electron_mass_mₑ": 38, "electron_masses_by_direction_mₑ": {"in the ab plane": 33, "along c": "over 50"}, "electron_density_of_states_mass_mₑ": 17, "effective_density_of_conduction_states_at_300_K_per_cm3": 1.8e+21, "conduction_bottom_at": "near k = (0.33, 0.07, 0.23)", "distance_to_the_next_conduction_band_of_its_spin_eV": 0.0, "distance_to_the_conduction_bottom_of_the_other_spin_eV": 0.37, "hole_mass_mₑ": "over 50", "hole_masses_by_direction_mₑ": {"in the ab plane": "over 50", "along c": "over 50"}, "hole_density_of_states_mass_mₑ": 15, "effective_density_of_valence_states_at_300_K_per_cm3": 1.4e+21, "valence_top_at": "zone-boundary point k = (0, 1, 0.5)", "distance_to_the_next_valence_band_of_its_spin_eV": 0.82, "distance_to_the_valence_top_of_the_other_spin_eV": 1.35}, "structure": {"cell": {"a": 10.455, "c": 8.869}, "sites": [["Rb", "18f", 0.0475, 0.2549, 0.6666], ["Pu", "3a", 0, 0, 0], ["O", "18f", 0.0342, 0.178, 0.138]], "relaxed_in": "r²SCAN", "starting_structure": "a guess, made by putting other elements into another crystal's structure, and relaxing or resizing it with learned potentials"}, "ground_state": {"method": "r²SCAN", "program": "dft", "energy_above_hull_meV_per_atom": 0, "magnetic_order": "ferromagnetic", "kind_of_order_is_decided_in_this_method": false}, "notes_on_the_results": {"notes": ["Spin–orbit coupling, which is left out, takes much of r²SCAN's gap, so the real masses may be far from these, and even several times lighter.", "Electrons, whose edge lies at a point near k = (0.33, 0.07, 0.23): 33.2 mₑ in the ab plane and 56 along c, with a harmonic mean of 38.5. Their density-of-states mass, that of one band with both spins which would hold as many carriers as all their valleys do, is 17.2 mₑ. At the edge's own wavevector, the next band of its spin lies 0.04 eV higher. Among the states within 0.1 eV of the edge, that vertical distance falls to zero. The other spin's edge lies about 0.37 eV higher.", "Holes, whose edge lies at the zone-boundary point k = (0, 1, 0.5): 71 mₑ in the ab plane and 130 along c, with a harmonic mean of 83. Their density-of-states mass, that of one band with both spins which would hold as many carriers as all their valleys do, is 14.5 mₑ. At the edge's own wavevector, the next band of its spin lies 0.87 eV lower. Among the states within 0.1 eV of the edge, that vertical distance falls to about 0.82 eV. The other spin's edge lies about 1.35 eV lower.", "The gap of these bands, 0.93 eV, is well under HSE06's, 2.63, so their edges may be other states than the real ones, or have other shapes.", "The remaining notes are on the crystal's structure and ground state.", "The ground state's moments on plutonium are the spins alone, without the orbital moments that spin–orbit coupling brings. The real moments on plutonium, and their order, may be quite different, or they may vanish.", "The magnetic order is undecided, since the lowest states are too close to rank with confidence."], "on_the_method": {"known_error": "We have no test on magnets or on bands as narrow as its electrons' and holes', whose masses depend strongly on the functional, and whose real carriers often hop as small polarons."}}, "run_times": {"this_property": ["r²SCAN single point with band energies, 5 runs (13 atoms, 160 k-points, spin-polarised): from 16 s (bands at 34 k-points) to 65 s (bands at 320 k-points) on 16 vCPUs, summing to 2.9 min.", "BoltzTraP2, band interpolation and Boltzmann transport (13 atoms, 5 bands, 75 irreducible k-points): 4 s on 4 vCPUs (AMD EPYC).", "Together these used 47 vCPU-minutes."]}}